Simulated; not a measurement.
{"formula": "Nb2Co2Pd", "space_group": "P4/mbm", "property": "altermagnetism and spin splitting", "method": {"name": "r²SCAN", "program": "The DFT code and BoltzTraP2 26.3.1", "known_error": "Its classing of a given order agreed with a second analysis for all 137 antiferromagnets in our tests, and r²SCAN overstated the largest splitting by 40% in the one metal that we set against photoemission (Yang et al., arXiv:2405.12575)."}, "notes": ["The remaining notes are on the crystal's structure and ground state.", "r²SCAN puts the magnetic metals Cr, Fe and Co too low in energy beside many of their compounds, so one that has been made can seem unstable, most of all where that element is among its competing phases.", "r²SCAN can give a metal moments that are too large, or that the real one lacks, and can choose the wrong order."], "caution": "Some of these results are doubtful; see the notes after them.", "values": {"is_altermagnet": true, "largest_spin_moment_within_a_sphere_μB": 0.76, "wave_type": "d", "mean_splitting_in_the_top_1_eV_of_filled_states_eV": 0.061, "mean_splitting_in_the_bottom_1_eV_of_empty_states_eV": 0.069, "largest_splitting_in_those_filled_states_eV": 0.542, "largest_spin_polarisation_of_a_current_percent": 38, "is_clearly_below_other_sorts_of_order": null, "best_other_order_less_best_altermagnet_meV_per_magnetic_atom": 6.3}, "structure": {"cell": {"a": 6.906, "c": 2.988}, "sites": [["Nb", "4g", 0.1704, 0.6704, 0], ["Co", "4h", 0.3696, 0.8696, 0.5], ["Pd", "2b", 0, 0, 0.5]], "relaxed_in": "r²SCAN", "starting_structure": "a calculated one from the Alexandria database"}, "ground_state": {"method": "r²SCAN", "program": "dft", "energy_above_hull_meV_per_atom": 51, "magnetic_order": "antiferromagnetic"}, "notes_on_the_results": {"notes": ["Those differ slightly, which adds to the error of any difference between the runs, and can by itself fail a check.", "In the calculated order, spins are parallel out to 2.99 Å, and opposed in all of the Co–Co pairs at 3.83 Å and in none at 3.93 Å. The real crystal's pattern can be another.", "It is an altermagnet, of d-wave type. No translation or inversion takes one spin's atoms to the other's, but a fourfold rotation does. So the two spins' bands are split, with a sign that changes across two surfaces through Γ. Of the orders that were searched, the best that isn't an altermagnet lies 9.2 meV per Co higher. That compares the best order of each sort on the structure and k-points of the search's rougher runs, and so leaves out what each gains by relaxing. An order that alternates from cell to cell is no altermagnet. For each of the 5 distinct ways to double the cell, the one that is most like this order was also run, with no atom moved from this order's own relaxed structure. The lowest of those, which alternates across the (100) planes, lies 6.3 meV per Co higher. The energy that is given for the best other order counts the lowest of the doubled cells too.", "The splittings leave out spin–orbit coupling, and are between each band and the same band of the other spin at its k-point. A mean splitting is over a mesh of 1,009 k-points that is skewed to keep off the planes where symmetry allows no splitting. The largest splitting found in the top 1 eV of the filled states is 0.54 eV, between −0.19 and +0.35 eV from the Fermi level, at a point near k = (0.2, 0.15, 0.35). Bands are paired in order of energy, which understates a splitting where they cross. By BoltzTraP2, at 300 K and with one relaxation time for both spins, a current is polarised by up to 38%, one way along [1 1 0] and the other way along [1 −1 0]. Here k is in the reciprocal axes of the conventional cell."]}, "run_times": {"this_property": ["r²SCAN single point with band energies (10 atoms, 600 k-points, bands at 504 k-points, spin-polarised): 43 s on 16 vCPUs (AMD EPYC).", "BoltzTraP2, band interpolation and Boltzmann transport for one spin (10 atoms, 8 bands, 246 irreducible k-points): 3 s on 16 vCPUs (AMD EPYC).", "r²SCAN single point (10 atoms, 320 k-points, spin-polarised): 45 s on 4 vCPUs (AMD EPYC).", "r²SCAN single point, 8 runs (20 atoms, 160 k-points, spin-polarised): 34 s to 2.1 min each on 16 vCPUs (AMD EPYC), summing to 7.4 min.", "r²SCAN single point (20 atoms, 160 k-points, spin-polarised): 14 min on 16 vCPUs (AMD EPYC).", "Together these used 5.9 vCPU-hours."]}}